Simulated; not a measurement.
{"material": "amorphous SiO₂/largely crystalline HfO₂ with an oxide layer of 75% Mg and 25% Ge", "family": "dipole layers between amorphous silica and largely crystalline hafnia", "design": {"dopant": "Ge", "codopant": "Mg", "share": 75}, "added_cations_1e14_per_cm2": {"Ge": 1.81, "Mg": 5.44}, "method": "Learned potentials made this structure. NEP89 quenched the two films, and PET-MAD relaxed them, and then, with every mass set to 25 u, melted the middle of the stack at 5000 K, held it at 3200 K for 4.5 ps, cooled it to 1400 K in 9 ps and then to 100 K, and relaxed it. r²SCAN at 500 eV (PAW, Γ point, dipole correction) then relaxed it for up to 12 steps, towards 0.12 eV/Å. Atoms tagged 0 stayed where the potentials put them, and those tagged 2 moved as one body. The undoped stacks' and crystalline oxides' values were calculated beforehand in the DFT code, with the same PAW files. A threshold shift is the vacuum step of a blank, which is the same stack with a layer of HfO₂, less this stack's.", "check_against_measurements": "This method missed its check: for six elements, differences between mean shifts were 0.32 V off, where 0.25 was allowed and predicting no change gives 0.44. That supports a large change's direction, and not its size. The other quantities are unchecked. No measured shift was compared for Ge.", "limits": "There is no silicon channel, gate metal or fixed charge, and the layer was put at the interface by hand. The potentials have no explicit long-range electrostatics. PET-MAD's energies favour large dipoles more than r²SCAN's do, so it probably exaggerates differences between layers. The slab's free faces can set its gap. The melt's height is fixed by an assumed volume for each oxide, which the added thickness mostly repeats.", "note": "This is one small glass. Its step scatters from glass to glass by 0.6 to 1.2 V, depending on the layer, so only the mean of many is a prediction. A state's shares are as the DFT code divides it among the atoms, and another division would give other shares.", "zero_of_the_shifts": "The blank only adds HfO₂ to HfO₂, which should shift nothing, yet its vacuum step lies 0.26 ± 0.05 V from that of the stack with no layer, for an unknown cause. So the zero of these shifts is unsure by about that much, and those from the blank were mostly more negative than the measured ones.", "threshold_shift_of_all_cells_V": {"mean": -0.305, "standard_error": 0.086, "cells": 127, "mean_from_the_stack_with_no_layer": -0.042}, "r2SCAN": {"vacuum_step_hafnia_less_silica_eV": -1.297, "slab_gap_eV": 4.228, "highest_filled_state_shares": {"O": 0.94, "Si": 0.0, "Hf": 0.04, "Ge": 0.0, "Mg": 0.02}, "lowest_empty_state_shares": {"O": 0.51, "Si": 0.02, "Hf": 0.36, "Ge": 0.08, "Mg": 0.04}, "threshold_shift_V": -0.165, "largest_force_left_eV_per_angstrom": 0.12, "dopants": {"Ge": {"effective_coordination_number": 3.93, "oxygen_bond_angstrom": 1.767, "share_of_its_oxygens_on_Si": 0.38, "share_of_its_oxygens_on_Hf": 0.5}, "Mg": {"effective_coordination_number": 4.08, "oxygen_bond_angstrom": 1.999, "share_of_its_oxygens_on_Si": 0.23, "share_of_its_oxygens_on_Hf": 0.77}}, "Si_O_Si_bridges": 43, "oxygens_on_one_Si": 10, "O_O_bonds": 0}, "structure_from_the_learned_potentials": {"cell_angstrom": [10.5, 10.5, 28.0], "elements": "O Si O O O O O O O O O O O Si Si Si O O Si Si O O O O Si Si O Si Si O Si O Si O O O O Si O Si Si O O O Si O O O O O Si O O O O O O O Si O Si O Si O O Si Si Si Si O O O Hf O O Hf Hf O O O O O O O O O O O O Hf O O O Hf O Hf O O O O O O Hf O Hf O O Hf Hf Hf O O Hf O O O Hf Hf O O O O Hf O Hf Hf O Hf O Hf O Hf O O Hf Hf O O O Hf O O O Hf Ge O O O Mg O O O O Mg O Mg Mg Mg Mg Ge O O", "tags": "011001110001000011001101111100011001001110000010100101100001111000110011111211222221112122211112112122211122112122221122112121221122211222111212111111111111111111", "positions_angstrom": [[9.02, 7.674, 5.943], [7.914, 7.934, 12.126], [3.252, 6.68, 10.707], [6.569, 7.898, 8.553], [5.704, 0.952, 7.595], [5.319, 4.092, 16.871], [7.313, 6.453, 12.438], [2.655, 1.781, 9.531], [7.184, 9.766, 6.005], [5.627, 4.313, 5.377], [6.888, 3.154, 7.262], [1.043, 2.972, 11.146], [9.786, 10.264, 5.903], [10.114, 6.482, 6.281], [3.222, 9.884, 6.223], [6.782, 3.162, 5.634], [10.293, 10.289, 11.048], [9.143, 8.226, 13.147], [4.653, 4.762, 6.643], [9.652, 3.538, 5.918], [5.554, 5.806, 10.141], [0.871, 7.745, 10.616], [3.261, 10.345, 7.775], [5.852, 2.696, 9.67], [6.34, 5.232, 12.914], [1.908, 6.761, 9.803], [2.107, 9.779, 9.954], [1.03, 9.317, 11.081], [9.175, 4.836, 8.54], [6.327, 1.685, 5.143], [5.993, 0.391, 6.071], [6.881, 10.077, 9.944], [6.682, 4.399, 15.945], [0.166, 2.249, 5.776], [3.303, 5.57, 6.218], [0.062, 5.199, 12.299], [5.41, 5.811, 7.609], [2.508, 6.942, 6.635], [6.111, 1.254, 11.875], [6.761, 2.554, 11.073], [7.701, 8.845, 9.263], [2.224, 7.022, 8.228], [3.272, 8.268, 6.143], [9.987, 6.098, 7.873], [8.67, 9.215, 6.434], [1.891, 0.118, 5.602], [8.317, 8.011, 10.533], [4.352, 3.371, 7.479], [8.246, 2.195, 10.769], [10.084, 5.055, 5.471], [0.534, 0.724, 6.305], [9.622, 4.253, 9.962], [1.067, 7.062, 5.924], [3.051, 1.558, 12.173], [6.606, 3.858, 12.075], [8.748, 9.251, 8.055], [8.274, 3.358, 5.062], [9.363, 3.619, 7.501], [5.638, 2.512, 8.068], [3.556, 3.956, 10.932], [6.123, 10.215, 11.381], [6.43, 5.147, 14.531], [0.377, 4.524, 10.939], [4.597, 10.316, 5.503], [0.81, 0.624, 7.935], [6.348, 6.304, 8.809], [2.673, 2.579, 10.956], [4.254, 5.462, 11.054], [2.168, 0.381, 8.825], [7.698, 5.417, 8.804], [6.813, 9.13, 12.411], [1.362, 5.255, 9.886], [8.881, 8.957, 15.163], [7.346, 10.449, 15.091], [3.515, 5.91, 19.039], [1.989, 0.715, 22.506], [7.252, 7.387, 17.37], [7.458, 8.561, 19.131], [3.738, 7.114, 22.937], [3.738, 9.921, 22.878], [7.237, 9.923, 22.886], [7.24, 1.864, 22.936], [3.739, 4.671, 22.883], [7.157, 3.741, 19.248], [2.266, 8.591, 17.097], [7.119, 7.934, 15.5], [8.979, 4.718, 20.93], [7.253, 2.975, 15.52], [8.988, 7.439, 21.122], [8.988, 0.717, 22.508], [5.487, 9.966, 20.924], [10.482, 5.683, 18.066], [5.376, 8.898, 17.169], [5.28, 10.368, 18.552], [9.168, 2.692, 17.305], [1.989, 5.966, 22.51], [7.268, 0.535, 18.457], [3.814, 8.746, 19.263], [8.978, 9.966, 20.924], [0.239, 8.682, 19.3], [7.237, 4.674, 22.891], [5.488, 4.718, 20.929], [5.49, 0.716, 22.509], [2.002, 3.172, 17.464], [1.811, 4.832, 18.684], [9.276, 0.161, 16.691], [3.739, 1.862, 22.936], [0.24, 3.302, 21.41], [9.076, 9.812, 18.647], [3.913, 7.334, 17.638], [1.986, 4.713, 20.927], [2.246, 5.93, 16.954], [3.741, 8.551, 21.407], [1.99, 2.187, 21.118], [5.489, 7.439, 21.124], [1.986, 9.962, 20.923], [1.954, 9.676, 18.794], [5.288, 4.616, 18.863], [0.237, 9.921, 22.875], [0.24, 7.114, 22.936], [3.687, 3.39, 19.318], [0.335, 3.45, 19.364], [0.239, 8.551, 21.406], [4.774, 5.616, 12.59], [7.239, 3.307, 21.413], [9.037, 4.197, 18.505], [7.24, 7.115, 22.938], [3.74, 3.302, 21.41], [5.726, 6.498, 18.294], [7.505, 1.322, 16.54], [0.241, 1.862, 22.935], [8.988, 5.968, 22.513], [5.491, 2.189, 21.124], [4.272, 6.787, 15.669], [0.492, 7.136, 16.434], [5.49, 5.967, 22.514], [8.989, 2.19, 21.122], [0.238, 4.672, 22.881], [9.564, 6.704, 15.255], [3.505, 2.371, 16.381], [0.617, 0.668, 18.585], [1.989, 7.436, 21.12], [9.164, 8.214, 17.25], [7.238, 8.556, 21.41], [3.006, 5.632, 15.269], [2.092, 1.103, 15.872], [3.385, 0.708, 18.58], [3.278, 3.92, 15.084], [9.962, 1.613, 10.753], [1.888, 9.451, 12.506], [4.553, 9.778, 11.362], [5.284, 1.213, 16.874], [0.407, 8.926, 15.315], [0.292, 1.572, 16.858], [3.928, 9.978, 14.204], [2.177, 9.723, 15.257], [10.438, 6.606, 13.508], [5.68, 9.307, 15.092], [2.007, 2.029, 19.12], [3.418, 10.35, 12.554], [7.683, 5.283, 16.992], [1.624, 6.474, 14.607]]}, "structure_after_r2SCAN": {"cell_angstrom": [10.5, 10.5, 28.0], "elements": "O Si O O O O O O O O O O O Si Si Si O O Si Si O O O O Si Si O Si Si O Si O Si O O O O Si O Si Si O O O Si O O O O O Si O O O O O O O Si O Si O Si O O Si Si Si Si O O O Hf O O Hf Hf O O O O O O O O O O O O Hf O O O Hf O Hf O O O O O O Hf O Hf O O Hf Hf Hf O O Hf O O O Hf Hf O O O O Hf O Hf Hf O Hf O Hf O Hf O O Hf Hf O O O Hf O O O Hf Ge O O O Mg O O O O Mg O Mg Mg Mg Mg Ge O O", "tags": "011001110001000011001101111100011001001110000010100101100001111000110011111211222221112122211112112122211122112122221122112121221122211222111212111111111111111111", "positions_angstrom": [[9.02, 7.674, 5.943], [7.946, 7.872, 11.998], [3.224, 6.646, 10.718], [6.569, 7.898, 8.553], [5.704, 0.952, 7.595], [5.48, 3.904, 16.537], [7.33, 6.403, 12.241], [2.722, 1.772, 9.469], [7.184, 9.766, 6.005], [5.627, 4.313, 5.377], [6.888, 3.154, 7.262], [1.058, 2.898, 11.038], [9.786, 10.264, 5.903], [10.114, 6.482, 6.281], [3.222, 9.884, 6.223], [6.782, 3.162, 5.634], [10.306, 10.255, 11.146], [9.226, 8.152, 12.934], [4.653, 4.762, 6.643], [9.652, 3.538, 5.918], [5.54, 5.805, 10.122], [0.885, 7.714, 10.639], [3.261, 10.345, 7.775], [5.826, 2.658, 9.666], [6.387, 5.198, 12.774], [1.902, 6.728, 9.79], [2.073, 9.792, 9.957], [1.045, 9.288, 11.105], [9.175, 4.836, 8.54], [6.327, 1.685, 5.143], [5.993, 0.391, 6.071], [6.955, 10.095, 9.893], [6.857, 4.251, 15.67], [0.166, 2.249, 5.776], [3.303, 5.57, 6.218], [0.162, 5.088, 12.25], [5.41, 5.811, 7.609], [2.508, 6.942, 6.635], [6.164, 1.198, 11.857], [6.782, 2.495, 11.02], [7.713, 8.836, 9.225], [2.224, 7.022, 8.228], [3.272, 8.268, 6.143], [9.987, 6.098, 7.873], [8.67, 9.215, 6.434], [1.891, 0.118, 5.602], [8.374, 7.977, 10.429], [4.352, 3.371, 7.479], [8.258, 2.143, 10.667], [10.084, 5.055, 5.471], [0.534, 0.724, 6.305], [9.607, 4.245, 9.958], [1.067, 7.062, 5.924], [3.102, 1.534, 12.091], [6.625, 3.812, 11.975], [8.748, 9.251, 8.055], [8.274, 3.358, 5.062], [9.363, 3.619, 7.501], [5.638, 2.512, 8.068], [3.549, 3.944, 10.888], [6.167, 10.183, 11.3], [6.582, 5.126, 14.36], [0.413, 4.456, 10.867], [4.597, 10.316, 5.503], [0.81, 0.624, 7.935], [6.348, 6.304, 8.809], [2.701, 2.555, 10.891], [4.246, 5.439, 11.024], [2.168, 0.381, 8.825], [7.698, 5.417, 8.804], [6.816, 9.044, 12.301], [1.364, 5.214, 9.8], [9.033, 8.899, 14.922], [7.502, 10.364, 14.776], [3.674, 5.745, 18.673], [2.154, 0.543, 22.125], [7.407, 7.242, 17.032], [7.597, 8.407, 18.793], [3.903, 6.942, 22.557], [3.903, 9.749, 22.498], [7.402, 9.751, 22.505], [7.405, 1.692, 22.556], [3.904, 4.5, 22.503], [7.313, 3.56, 18.885], [2.431, 8.449, 16.734], [7.293, 7.83, 15.181], [9.144, 4.546, 20.549], [7.424, 2.86, 15.153], [9.152, 7.268, 20.741], [9.153, 0.546, 22.128], [5.652, 9.794, 20.544], [10.638, 5.543, 17.75], [5.54, 8.75, 16.826], [5.446, 10.211, 18.2], [9.318, 2.562, 16.956], [2.154, 5.794, 22.13], [7.428, 0.383, 18.127], [3.968, 8.588, 18.899], [9.143, 9.795, 20.543], [0.412, 8.531, 18.919], [7.402, 4.502, 22.511], [5.653, 4.546, 20.548], [5.655, 0.544, 22.129], [2.177, 3.02, 17.078], [1.973, 4.671, 18.308], [9.427, 0.052, 16.373], [3.903, 1.69, 22.555], [0.404, 3.13, 21.029], [9.234, 9.684, 18.31], [4.075, 7.181, 17.28], [2.151, 4.542, 20.547], [2.396, 5.767, 16.588], [3.906, 8.38, 21.026], [2.154, 2.015, 20.738], [5.654, 7.267, 20.744], [2.151, 9.79, 20.542], [2.12, 9.535, 18.422], [5.44, 4.463, 18.505], [0.401, 9.75, 22.495], [0.404, 6.942, 22.555], [3.844, 3.228, 18.942], [0.511, 3.277, 18.985], [0.404, 8.379, 21.025], [4.795, 5.565, 12.548], [7.404, 3.135, 21.032], [9.197, 4.052, 18.167], [7.405, 6.944, 22.558], [3.904, 3.131, 21.029], [5.88, 6.334, 17.922], [7.644, 1.223, 16.221], [0.405, 1.691, 22.554], [9.152, 5.796, 22.132], [5.656, 2.018, 20.743], [4.444, 6.66, 15.336], [0.646, 7.004, 16.145], [5.655, 5.795, 22.133], [9.154, 2.019, 20.741], [0.402, 4.5, 22.5], [9.727, 6.547, 14.996], [3.66, 2.224, 15.994], [0.783, 0.522, 18.214], [2.154, 7.264, 20.74], [9.303, 8.102, 16.94], [7.403, 8.384, 21.029], [3.175, 5.528, 14.894], [2.247, 0.961, 15.496], [3.547, 0.555, 18.208], [3.43, 3.808, 14.721], [9.97, 1.554, 10.753], [1.988, 9.42, 12.474], [4.599, 9.772, 11.153], [5.459, 1.077, 16.539], [0.539, 8.797, 15.001], [0.46, 1.462, 16.494], [4.122, 9.921, 13.989], [2.307, 9.562, 14.918], [10.608, 6.624, 13.271], [5.857, 9.2, 14.777], [2.177, 1.88, 18.734], [3.519, 10.332, 12.4], [7.861, 5.121, 16.709], [1.831, 6.454, 14.275]]}, "run_times": ["melt and quench of 2 cells with the learned potential PET-MAD, 64 runs (162 atoms): 1,965 to 5,062 s each on 4 vCPUs (AMD EPYC, Intel Xeon).", "r²SCAN relaxation, 128 runs (162 atoms): 95 to 1,274 s each on 16 vCPUs (AMD EPYC, Intel Xeon).", "HSE06 single point, 3 runs (162 atoms): 422 to 584 s each on 16 vCPUs (AMD EPYC)."]}